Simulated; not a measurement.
{"step": "[CH3][N]1[Si]2[N]([CH3])[C]12[CH3]* → cyclo[C(CH3)(NCH3)N(CH3)Si]*", "face": "Ir(111)", "about": "Part of a network of reactions for the thermal atomic layer deposition of Ir on itself. The slab was cut from the crystal at rev-vdW-DF2's lattice (a = 3.859 Å), and is 11.1 Å thick, with its lowest 67% of atoms held. In rev-vdW-DF2's tests of this slab with Cl, CO and an adatom, a finer k-mesh than the energies' moved an energy of adsorption by up to 0.02 eV (1.0%), a wider cell (where the site was the same) by 0.05 eV (2.3%), and more held layers by 0.06 eV (2.9%), where the percentages are of those energies' mean size.", "method": "Plane-wave PAW DFT in our DFT code. rev-vdW-DF2 made the structures and vibrations, from starts that learned potentials proposed, and r²SCAN+rVV10, optB88-vdW and RPBE are single points on those structures. optB88-vdW is close kin to rev-vdW-DF2, so their agreement shows little, and RPBE has no dispersion, so it binds large fragments too weakly. A star marks what is adsorbed. Each fragment is alone in its cell on a clean face, where a film that grows is crowded and rough. Energies are electronic, with no zero-point energy unless they say so. The slab is Ir96, with its lowest 64 atoms held, in a cell of 1.03 nm² by 30 Å, with a dipole correction. Its k-mesh is 2×2 shifted for structures and 3×3 shifted for energies, which are extrapolated from a Gaussian smearing of 0.2 eV. Each energy had a search for lower electronic states. rev-vdW-DF2's also tested for a magnet, and the other methods have spin only where it found one. Wavenumbers are with the slab held still, so by the reduced mass the stretch of a bond to one of its atoms is too low, by up to about half where that atom is much the lighter. Reactants and products are each at their lowest found, and apart, from runs that aren't among those timed here. Atoms count as bonded within 1.22 times the sum of their covalent radii plus 0.1 Å, and hollows of different stacking aren't told apart.", "search": "The learned potential PET-MAD began 36 scans and 80 guesses with the bonds half made, and refined the lowest. Another learned potential climbed from 32 copies of the lowest tops. DFT tried 2 of the lowest paths, and a lower one may exist. Moves between sites and conformers are taken to be faster than the step. One calculator jumped between all these structures, which is the likely cause of any warning on its trajectory's energy.", "known_errors": ["Against 15 barriers of small molecules on Ru, Rh, Ir and NiAl, derived from measurements (three are those of functionals that match molecular beams, one of them RPBE), the mean absolute error was 0.41 eV (46% of the mean size) in rev-vdW-DF2, 0.50 (55%) in r²SCAN+rVV10, 0.35 (39%) in optB88-vdW and 0.16 (18%) in RPBE. On average rev-vdW-DF2 put the 7 from the gas 0.56 eV (77%) too low, the 5 splittings on the surface 0.29 eV (31%) too low and the 3 recombinations 0.28 eV (22%) too high. In rev-vdW-DF2, 29 differences between them of over 0.2 eV (0.87 on average) were 58% off, and 86% had the right sign. So rev-vdW-DF2 missed our pass mark (0.2 eV and 25%, with differences under 50% off and 85% right in sign). RPBE met it. Trends between faces are barely tested. No measured case had a halogen, a precursor or a large ligand, or was on Mo or a silicide.", "A random 162 steps were searched again on PET-MAD alone, about three times as hard and from another seed. In rev-vdW-DF2 its top was over 0.1 eV lower (about 14% of a typical barrier) in 24, and that much higher in 11. Only 10 of the lower ones were converged saddles that lead to the products, and those were at most 0.5 eV lower.", "As a test of the program alone, VASP made r²SCAN+rVV10 single points on the same structures for 1099 steps of smaller fragments without spin. Its barriers differed from our DFT code's by a mean 0.004 eV (0.6% of their mean size), and by at most 0.03."], "outcome": "On the lowest proposed path DFT couldn't converge this step's saddle, so the barrier is only an estimate, which may be too high or too low. The top is no stationary point: DFT relaxed it with its reacting coordinates held where PET-MAD's path was highest, and with springs on any other bond within the adsorbate that was about to part. Its distances from the slab were held too, as a first relaxation slid away from that point or was otherwise unsound. ", "reaction_energy_eV": {"rev-vdW-DF2": 0.51, "r²SCAN+rVV10": 0.39, "optB88-vdW": 0.62, "RPBE": 1.34, "range": "0.95 eV, 133% of their mean size (0.23 eV without RPBE)", "signs": "agree"}, "in_rev-vdW-DF2": {"apart": {"[CH3][N]1[Si]2[N]([CH3])[C]12[CH3]*": "Si to 3 Ir", "cyclo[C(CH3)(NCH3)N(CH3)Si]*": "N to 2 Ir; C to 1 Ir; Si to 3 Ir"}, "at_the_top": {"bonds_to_the_slab_Å": {"Si6–Ir(s)": [2.29, 2.3, 2.37]}, "own_bonds_Å": {"C1–N5": 1.46, "N5–Si6": 1.68, "N7–C8": 1.46, "N5–C12": 1.39, "Si6–C12": 2.35, "N7–C12": 1.3, "C12–C13": 1.52}, "bader_charge_e": 1.31, "bader_charges_e": {"C1": 0.35, "N5": -1.49, "Si6": 1.99, "N7": -1.08, "C8": 0.33, "C12": 1.0, "C13": 0.01}, "work_function_eV": {"clean": 5.75, "with_it": 4.06}, "d_band_centre_of_the_bonded_atoms_when_clean_eV": -2.13, "largest_move_of_a_slab_atom_Å": 0.14, "wavenumbers_cm-1": "75i 40i 50 76 94 130 157 177 188 204 229 260 309 341 394 482 523 532 728 850 969 999 1023 1061 1100 1101 1117 1215 1302 1344 1369 1401 1417 1422 1433 1442 1456 1459 1560 2880 2936 2951 2953 2989 2997 3005 3029 3089", "structure_Å": "C1 0.00 0.00 4.25; H2 0.95 0.50 4.51; H3 -0.49 -0.36 5.16; H4 -0.66 0.74 3.77; N5 0.17 -1.11 3.31; Si6 0.40 -0.93 1.65; N7 0.84 -3.31 2.87; C8 1.71 -4.44 3.18; H9 2.74 -4.28 2.81; H10 1.31 -5.33 2.68; H11 1.75 -4.64 4.26; C12 0.98 -2.21 3.54; C13 1.99 -2.01 4.65; H14 2.65 -2.87 4.80; H15 2.63 -1.14 4.40; H16 1.49 -1.78 5.61; Ir(s) -1.07 -1.59 0.02; Ir(s) 1.89 -1.60 0.04; Ir(s) 0.40 0.87 0.10"}}, "notes": ["Past the top further bonds part, to give SiN(C(CH3)(NCH3))(CH3)*, so the path doesn't end at the equation's products, and any backward rate follows only from detailed balance."], "run_times": ["a search for a fragment's poses with the learned potential PET-MAD (112 atoms): 1,191 s on 16 vCPUs (AMD EPYC).", "a search for a step's saddles with the learned potential PET-MAD (112 atoms): 3,420 s on 16 vCPUs (AMD EPYC).", "rev-vdW-DF2 search for a saddle and its ends in our DFT code, with the learned potential PET-MAD choosing the steps (112 atoms): 4,201 s on 16 vCPUs (AMD EPYC).", "rev-vdW-DF2 relaxation of a slab in our DFT code (96 atoms): 58 s on 16 vCPUs (AMD EPYC).", "rev-vdW-DF2 single point on a slab in our DFT code, with a search for lower electronic states, 3 runs (96 to 112 atoms): 37 to 2,967 s each on 16 vCPUs (AMD EPYC, Intel Xeon).", "r²SCAN+rVV10 single point on a slab in our DFT code, with a search for lower electronic states, 2 runs (96 to 112 atoms): 276 to 315 s each on 16 vCPUs (AMD EPYC).", "optB88-vdW single point on a slab in our DFT code, with a search for lower electronic states, 2 runs (96 to 112 atoms): 70 to 179 s each on 16 vCPUs (AMD EPYC, Intel Xeon).", "RPBE single point on a slab in our DFT code, with a search for lower electronic states, 2 runs (96 to 112 atoms): 52 to 80 s each on 16 vCPUs (AMD EPYC).", "searches for saddles and their ends with a learned potential, and not DFT (112 atoms): 37 s on one shared H100.", "rev-vdW-DF2 relaxation of a held top in our DFT code, with the learned potential PET-MAD choosing the steps (112 atoms): 266 s on 16 vCPUs (Intel Xeon).", "rev-vdW-DF2 force constants of an adsorbate by finite differences in our DFT code, 3 runs (112 atoms): 787 to 2,232 s each on 16 vCPUs (AMD EPYC, Intel Xeon)."]}